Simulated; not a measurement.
{"formula": "NaInSi2O6", "space_group": "C2/c", "property": "Seebeck coefficient against doping and temperature", "of": {"carriers": "electrons"}, "method": {"name": "Boltzmann equation at a constant relaxation time, on HSE06's bands with spin–orbit coupling, as our own script fitted them to its levels and r²SCAN's", "program": "The DFT code and BoltzTraP2 26.3.1", "known_error": "In our only tests with gaps over 1 eV in r²SCAN, on three oxides and TiCoSb, whose gaps reach 2.2 eV, it fell short of all 14 measured coefficients, typically by a third."}, "notes": ["BoltzTraP2 interpolated the bands from 198 k-points that symmetry leaves distinct, and misses further points near the edges by about 1 meV.", "Each mass is that of one parabolic band with as many electrons and the same conductivity or Seebeck coefficient.", "The values without an axis are for grains of all orientations side by side. In so low a symmetry the axes are the conductivity's principal ones, which are found anew at each doping and temperature.", "While one sign of carrier conducts, the coefficient depends on how the relaxation time changes with energy, and not on its length. The second set of values has scattering in proportion to the density of states, which in doped crystals missed measurements by more, nearly always falling short, and sometimes had the wrong sign.", "The highest power factor is sought among the dopings of 10¹⁷ to 10²¹ per cm³ that give the coefficient the carriers' own sign, and leave the Fermi level within 0.5 eV of the gap.", "Doping only moves the Fermi level in the static crystal's bands, which is crude at 10²¹ per cm³. Phonon drag and polarons are left out, and whether the crystal can be so doped or so heated isn't calculated.", "The remaining notes are on the crystal's structure and ground state.", "The gap in r²SCAN is typically 20 to 30% too narrow, by our tests."], "caution": "Some of these results are doubtful; see the notes after them.", "structure": {"cell": {"a": 9.934, "b": 9.136, "c": 5.382, "beta": 107.46}, "sites": [["Na", "4e", 0, 0.198, 0.25], ["In", "4e", 0, 0.605, 0.25], ["Si", "8f", 0.208, 0.0864, 0.7497], ["O", "8f", 0.1198, 0.4196, 0.1538], ["O", "8f", 0.1425, 0.2455, 0.6792], ["O", "8f", 0.1509, 0.011, 0.9783]], "relaxed_in": "r²SCAN", "starting_structure": "a calculated one from the Materials Project"}, "values": {"net_doping_per_cm3": [1e+18, 1e+19, 1e+20, 1e+21], "seebeck_coefficient_microvolt_per_K": {"300 K": [-386, -197, -60, null], "600 K": [-476, -281, -112, null], "900 K": [-529, -333, -152, null]}, "seebeck_coefficient_with_scattering_by_density_of_states_microvolt_per_K": {"300 K": [-336, -155, -38, null], "600 K": [-427, -234, -76, null], "900 K": [-479, -284, -109, null]}, "seebeck_coefficient_by_axis_microvolt_per_K": {"best conducting": {"300 K": [-386, -197, -60, null], "600 K": [-476, -281, -112, null], "900 K": [-530, -333, -152, null]}, "second": {"300 K": [-386, -197, -60, null], "600 K": [-476, -281, -111, null], "900 K": [-529, -333, -152, null]}, "third": {"300 K": [-385, -196, -60, null], "600 K": [-475, -280, -111, null], "900 K": [-529, -332, -151, null]}}, "conductivity_over_relaxation_time_1e18_per_ohm_m_s": {"300 K": [0.064, 0.64, 6.1, null], "600 K": [0.062, 0.62, 6.0, null], "900 K": [0.061, 0.61, 5.9, null]}, "conductivity_over_relaxation_time_by_axis_1e18_per_ohm_m_s": {"best conducting": {"300 K": [0.069, 0.68, 6.5, null], "600 K": [0.067, 0.67, 6.4, null], "900 K": [0.065, 0.65, 6.3, null]}, "second": {"300 K": [0.064, 0.64, 6.1, null], "600 K": [0.063, 0.63, 6.0, null], "900 K": [0.061, 0.61, 5.9, null]}, "third": {"300 K": [0.059, 0.59, 5.6, null], "600 K": [0.058, 0.57, 5.5, null], "900 K": [0.056, 0.56, 5.4, null]}}, "fermi_level_above_the_conduction_band_bottom_eV": {"300 K": [-0.05, 0.02, 0.17, null], "600 K": [-0.16, -0.03, 0.16, null], "900 K": [-0.28, -0.1, 0.14, null]}, "conductivity_mass_in_electron_masses": {"300 K": [0.44, 0.44, 0.46, null], "600 K": [0.45, 0.45, 0.47, null], "900 K": [0.46, 0.47, 0.48, null]}, "seebeck_mass_in_electron_masses": {"300 K": [0.43, 0.43, 0.44, null], "600 K": [0.44, 0.44, 0.44, null], "900 K": [0.44, 0.44, 0.45, null]}, "highest_power_factor_over_relaxation_time_1e10_W_per_m_K2_s": {"300 K": 2.7, "600 K": 7.6, "900 K": 14}, "doping_at_that_power_factor_per_cm3": {"300 K": 3e+19, "600 K": 7e+19, "900 K": 1e+20}, "seebeck_coefficient_at_that_power_factor_microvolt_per_K": {"300 K": -131, "600 K": -135, "900 K": -136}, "gap_of_these_bands_eV": 5.59}, "ground_state": {"method": "r²SCAN", "program": "dft", "energy_above_hull_meV_per_atom": 0, "magnetic_order": "none"}, "notes_on_the_results": {"notes": ["The bands are r²SCAN's, corrected by a fit to HSE06's own levels at 38 k-points. Near the edges the fit misses a point that is left out of it by about 2 meV, on average.", "The bands have a gap of 5.59 eV, against a gap of 4.49 eV in r²SCAN with spin–orbit coupling.", "Within 0.3 eV of their bottom, the conduction bands have minima at Γ (one valley).", "A null Seebeck coefficient at one doping is where the Fermi level would lie over 0.5 eV beyond the gap, which wasn't calculated."]}, "run_times": {"this_property": ["r²SCAN+SOC single point with band energies, 7 runs (20 atoms, 40 k-points): from 7 s (bands at 8 k-points) to 31 s (bands at 70 k-points) on 16 vCPUs (AMD EPYC), summing to 2.1 min.", "Gaussian-process model of a hybrid's correction to the bands, 3 runs: 1 to 2 s each on 4 vCPUs (AMD EPYC), summing to 5 s.", "HSE06+SOC single point with band energies, 2 runs (20 atoms, 18 k-points, light settings): 96 s (bands at 12 k-points) and 1.7 min (bands at 18 k-points) on 16 vCPUs (AMD EPYC).", "BoltzTraP2, band interpolation and Boltzmann transport (20 atoms, 11 bands, 198 irreducible k-points): 5 s on 4 vCPUs (AMD EPYC).", "BoltzTraP2, band interpolation and search for valleys (20 atoms, 11 bands, 198 irreducible k-points): 4 s on 4 vCPUs (AMD EPYC).", "Together these used 87 vCPU-minutes."]}}